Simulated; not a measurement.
{"film": "amorphous In–Ga oxide (In:Ga = 1:2)", "defect": "one added O", "series": "Added O atoms in amorphous In–Ga oxide (In:Ga = 1:2), from site to site", "method": "Plane-wave PAW DFT in our DFT code, at the one k-point (¼, ¼, ¼) and at the film's own fixed lattice. r²SCAN found the structures, with the middle of a smooth cutoff at 330 eV in the searches and then at 540 eV. HSE06, DD-PBE0 and HISS are single points at those structures, at 510 eV. DD-PBE0 has 1/ε∞ = 0.284 of exact exchange, by the film's calculated ε∞, and HISS is a double range-separated hybrid. An even number of electrons was relaxed without spin, and then tested for a lower magnetic state in r²SCAN, but in the hybrids only at a peroxide's saddles with a narrow gap. \"HSE06, relaxed\" is no single point, but has each structure converged again in HSE06. At each charge DFT relaxed starting structures about the site. Where a first round of those gave a form of the wanted sort, with an even number of electrons, a learned potential proposed more. The lowest form of that sort was taken, which needn't be the lowest in the cell. Where hops were searched, it then settled, step by step, into any lower minimum that it reaches with its charge kept, either over less than 0.2 eV or, if that minimum is no hop away, by a way no higher than its lowest hop. The film wasn't annealed about it. At −2 the added O is an oxide ion like the rest, and is taken to be the one that is left over when all O are matched to the perfect film's sites by the least movement. At 0 two O are bonded, as a peroxide. The first starts lay within about 3.5 Å of the chosen O, and were followed wherever they relaxed to. The charge −1, which has one hole within 4.2 Å of the added O, was searched from their forms. A single hole counts as trapped if two atoms have at least 0.45 of its spin in r²SCAN, by Hirshfeld's moments. r²SCAN tends to spread a hole, and to distort the film too little about it. It may find none where a hybrid would, and the hybrids' single points may bind one too weakly. That, or a missed form, would make the correlation energy U too low. So a hole was also relaxed in HSE06 directly, with the metals pushed back from one O near the defect, and the spin set there. It began from r²SCAN's lowest minimum, or from the form with no hole, and r²SCAN's starts may include its result. In \"HSE06, relaxed\", levels and comparisons between sites take the lower of the two forms, unless that hole went over 4.2 Å away. Where it's over 0.1 eV the lower, those comparisons leave out the other methods' values that involve this charge, as a film's means always do. They leave out those values in every method where HSE06's hole didn't stay at the defect, and r²SCAN's lies over 0.2 eV above one that spread or went elsewhere. A formation energy has the Fermi level at the same method's conduction edge, counts O from ½O₂ at rest, and has Kumagai and Oba's correction for a charge's images. A level (q/q′) is the Fermi level at which those charges' lowest forms tie. Unless they say otherwise, levels are counted from the same method's conduction edge in the perfect cell, with its atoms at rest, so a positive one is in the band. The valence edge is that cell's highest filled level, and a level under it means that the holes would rather be in the band. Two charges' forms may lie at different places, and what is calculated from both then includes the energy of that move. The edges are from a 2×2×2 mesh through Γ. Electrons that spread over more than a quarter of the atoms are the band's, and give no value. Atoms' charges and spins, lengths and harmonic wavenumbers are r²SCAN's, the last with all but the defect's own atoms held. A free energy adds the ideal gases, those atoms' modes and an O₂'s spin states, less the chosen O's three modes for each O of the film that those atoms include or replace, and no other change in the film's vibrations or edges. To see whether the glass itself had relaxed, each of r²SCAN's forms was undone and relaxed, which can miss a gain. A form one hop away wasn't, and may include one. It's the end of a hop that was recorded, and others may end lower. In, Ga and Zn count as bonded to O, F or N within 2.65, 2.35 and 2.5 Å, and to Cl within 0.35 more. Two anions are bonded within 2.1 Å, or 2.3 with Cl. A metal's count of O leaves out an added O₂. Its bond to O is broken or made if it passes that length by 0.15 Å on both sides. Coordinates are in Å from the middle of the defect's anions, or from the O that has most of a lone hole, as are a form's distances to the chosen site and to other forms. The film's change leaves out any atom that is added or taken out, with its bonds.", "film's_making": "The film is modelled by 8 cubic, periodic and stoichiometric cells of 180 atoms, with no surface and no hydrogen of their own. A learned potential cooled each from a melt, at 10 K/ps from 1,900 to 700 K, at no pressure. r²SCAN relaxed the cells to zero pressure, though a cube keeps a shear stress of about 1 GPa, and aged them: it put a vacancy (neutral, and +2) or a proton at each O, or a hydride beside each metal atom, relaxed, undid that and relaxed again, and kept any form that was over 0.04 eV lower with no O–O or metal–metal bond. A wider search can still find lower ones. A sputtered or ALD film isn't made so, and its structure may differ.", "known_errors": "At 30 sites of ten such defects in three compositions, r²SCAN's search was repeated with up to twice the starts and other random shakes. Of their 55 forms, 51 kept their energy within 0.05 eV. The other four differed by 0.3 to 0.5 eV (20 to 35% of r²SCAN's mean gap), two each way, so a search can miss a lower form. In cells four times as large, relaxed again in r²SCAN at the lower cutoff and with no new search, 55 formation energies moved by 0.13 eV, and 39 levels by 0.12 (root mean squares; both about 9% of that gap). Those of charged added O, of two holes and of two trapped electrons moved by up to 0.5. At the same structures, 16 r²SCAN levels differed in VASP by 0.04 eV, and 47 formation energies by 0.08 (root mean squares; 3 and 6% of that gap). From each method's conduction edge, 27 two-electron levels of added O, and of N, F or Cl in an O's place, lay on average 0.60 eV higher in r²SCAN than in the RPA with G₀W₀'s edge, and 0.42 higher in HSE06 (20 and 14% of G₀W₀'s gap). DD-PBE0's and HISS's differed from the RPA's by 2 and 4% of it (root mean squares).", "lab_check": "No energy or level of this defect in an amorphous film was compared with a measurement, so those and their trends with composition are unchecked. We found no sound measured energy of a peroxide of In, Ga or Zn. In crystals, the enthalpies of making Li₂O₂, SrO₂ and BaO₂ from their metals' oxides and O₂ were compared with measured ones, at 298 K and with r²SCAN's harmonic modes. HSE06's were too high by 0.29 eV for each added O (a root mean square; 49% of their size), which misses our bar of 0.2 eV, DD-PBE0's by 49%, HISS's by 41% and r²SCAN's by 27%. HSE06's changes between metals were off by 17% of the measured changes, within our bar of 50%. HSE06's gap of amorphous InGaZnO₄ is 21% under measured ones, and DD-PBE0's and HISS's are 8 to 9% over.", "cell": {"atoms": "In24 Ga48 O108", "side_Å": 13.07, "film's_density_g/cm³": 5.82}, "site": "cell 6, site 160, an O that was chosen at random, apart from its cell's others", "cell's_gap_eV": {"r²SCAN": 1.98, "HSE06": 3.03, "DD-PBE0": 4.06, "HISS": 4.0, "HSE06, relaxed": 3.09}, "calculated_static_permittivity_in_the_correction": 12.8, "charges": [{"charge": "0", "starting_structures": "54", "it_is": "a peroxide ion", "bonds": ["O–O at 1.458 Å"], "its_anions": [{"atom": "O", "its_metals_(and_how_many_O_each_has)": "Ga at 2.00 Å (5 O), In at 2.27 Å (5 O)", "Bader_charge_e": -0.73}, {"atom": "O", "its_metals_(and_how_many_O_each_has)": "Ga at 1.91 Å (4 O), Ga at 2.02 Å (5 O)", "Bader_charge_e": -0.71}], "from_the_chosen_site_Å": 3.24, "film's_change": {"furthest_move": "In by 0.75 Å", "move_over_0.5_Å": "1 In, 3 O and 1 Ga", "bonds_broken": "1 In–O and 1 Ga–O"}, "atoms_within_3.5_Å_xyz": "O 0.64 0.20 0.28; O -0.64 -0.20 -0.28; Ga -0.45 -2.08 -0.50; Ga -1.94 0.84 0.87; Ga 2.17 0.35 -1.00; O 1.03 0.45 -2.52; In 1.06 1.90 1.72; O -1.66 -0.55 2.24; O -0.93 2.11 1.84; O 2.66 1.39 0.48; O 0.54 -2.89 0.79; O 2.64 -1.40 -0.66; O 0.41 -2.36 -2.15; In 2.34 -1.84 1.38; O -2.51 2.12 -0.47; O -2.16 -2.57 -0.38", "its_own_atoms'_wavenumbers_cm⁻¹": [939, 552, 463, 379, 305, 194], "highest_filled_Kohn–Sham_level,_where_it's_over_the_valence_edge_and_lies_at_the_defect,_from_the_conduction_edge_eV": {"r²SCAN": -1.83}, "formation_energy_eV": {"r²SCAN": 1.22, "HSE06": 1.32, "DD-PBE0": 1.29, "HISS": 1.15, "HSE06, relaxed": 1.32}, "to_add_for_a_free_energy_eV": {"against": "0.2 bar of O₂"}}, {"charge": "−1", "starting_structures": "8", "its_anions": [{"atom": "O", "its_metals_(and_how_many_O_each_has)": "Ga at 1.98 Å (5 O), Ga at 1.98 Å (5 O)", "Bader_charge_e": -0.85, "spin": 0.74}], "atoms_with_at_least_0.1_of_the_hole's_spin": [{"atom": "O", "its_metals_(and_how_many_O_each_has)": "Ga at 1.98 Å (5 O), Ga at 1.98 Å (5 O)", "Bader_charge_e": -0.85, "spin": 0.74, "is_the_defect's_own_atom": true}], "from_the_chosen_site_Å": 6.53, "film's_change": {"furthest_move": "O by 0.33 Å"}, "atoms_within_3.5_Å_xyz": "O 0.00 0.00 0.00; Ga 0.33 1.44 -1.32; Ga -1.82 -0.62 0.46; Ga 2.27 0.38 0.76; O 1.60 1.92 0.03; O -0.83 0.40 -2.47; O -1.47 -2.13 -0.58; O -1.13 -1.17 2.17; O 2.55 -0.69 -0.72; O -2.56 1.05 -0.21; O 1.64 -0.34 2.36; Ga 0.62 -1.83 2.21; O -1.07 2.09 1.97; O -0.91 2.87 -1.12; Ga -1.94 2.69 0.53; O 1.42 -2.97 0.92", "formation_energy_eV": {"r²SCAN": 0.01, "HSE06": 0.2, "DD-PBE0": -0.26, "HISS": -0.28, "HSE06, relaxed": 0.16}, "of_which_the_images'_correction_in_r²SCAN_eV": 0.11, "the_hole_as_it_relaxed_in_HSE06_directly,_with_that_method's_lengths_and_spins": {"its_anions": [{"atom": "O", "its_metals_(and_how_many_O_each_has)": "Ga at 1.99 Å (5 O), Ga at 2.02 Å (5 O)", "spin": 0.84}], "atoms_with_at_least_0.1_of_the_hole's_spin": [{"atom": "O", "its_metals_(and_how_many_O_each_has)": "Ga at 1.99 Å (5 O), Ga at 2.02 Å (5 O)", "spin": 0.84, "is_the_defect's_own_atom": true}], "from_the_chosen_site_Å": 6.55, "from_the_other_charges'_forms_Å": {"0": 7.0, "−2": 0.1}, "film's_change": {"furthest_move": "O by 0.30 Å"}, "formation_energy_eV": {"HSE06, relaxed": 0.16}}}, {"charge": "−2", "starting_structures": "39", "it_is": "an oxide ion", "its_anions": [{"atom": "O", "its_metals_(and_how_many_O_each_has)": "Ga at 1.90 Å (5 O), Ga at 1.90 Å (5 O), Ga at 2.04 Å (5 O)", "Bader_charge_e": -1.33}], "from_the_chosen_site_Å": 6.43, "film's_change": {"furthest_move": "O by 0.43 Å"}, "atoms_within_3.5_Å_xyz": "O 0.00 0.00 0.00; Ga 0.20 1.36 -1.30; Ga -1.76 -0.60 0.37; Ga 1.88 0.32 0.71; O 1.62 1.96 -0.10; O 2.53 -0.74 -0.71; O -0.98 0.39 -2.54; O -1.24 -1.24 2.13; O -1.63 -2.19 -0.63; O -2.63 1.08 -0.23; O 1.50 -0.41 2.40; Ga 0.50 -1.89 2.19; O -1.12 2.12 1.97; O -0.98 2.85 -1.15; Ga -1.96 2.70 0.52; O 1.33 -3.01 0.89", "its_own_atoms'_wavenumbers_cm⁻¹": [624, 480, 285], "highest_filled_Kohn–Sham_level,_where_it's_over_the_valence_edge_and_lies_at_the_defect,_from_the_conduction_edge_eV": {"r²SCAN": -1.05, "HSE06": -2.12, "DD-PBE0": -3.17, "HISS": -3.12, "HSE06, relaxed": -2.16}, "formation_energy_eV": {"r²SCAN": -0.97, "HSE06": -1.06, "DD-PBE0": -1.93, "HISS": -1.85, "HSE06, relaxed": -1.12}, "of_which_the_images'_correction_in_r²SCAN_eV": 0.47, "to_add_for_a_free_energy_eV": {"against": "0.2 bar of O₂", "100 °C": 0.39, "250 °C": 0.54}}], "between_the_charges'_forms_in_r²SCAN_Å": {"0 and −1": 7.0, "0 and −2": 6.9, "−1 and −2": 0.1}, "levels_from_the_conduction_edge_eV": {"(0/−2)": {"r²SCAN": -1.09, "HSE06": -1.19, "DD-PBE0": -1.61, "HISS": -1.5, "HSE06, relaxed": -1.22}, "(0/−1)": {"r²SCAN": -1.21, "HSE06": -1.12, "DD-PBE0": -1.55, "HISS": -1.44, "HSE06, relaxed": -1.16}, "(−1/−2)": {"r²SCAN": -0.98, "HSE06": -1.26, "DD-PBE0": -1.67, "HISS": -1.57, "HSE06, relaxed": -1.28}}, "those_levels_over_the_valence_edge_eV": {"(0/−2)": {"r²SCAN": 0.89, "HSE06": 1.84, "DD-PBE0": 2.45, "HISS": 2.5, "HSE06, relaxed": 1.87}, "(0/−1)": {"r²SCAN": 0.77, "HSE06": 1.91, "DD-PBE0": 2.51, "HISS": 2.57, "HSE06, relaxed": 1.93}, "(−1/−2)": {"r²SCAN": 1.0, "HSE06": 1.77, "DD-PBE0": 2.39, "HISS": 2.43, "HSE06, relaxed": 1.81}}, "correlation_energy_U,_the_second_electron's_level_less_the_first's_eV": {"r²SCAN": 0.23, "HSE06": -0.14, "DD-PBE0": -0.12, "HISS": -0.14, "HSE06, relaxed": -0.12}, "stablest_of_these_charges_at_the_conduction_edge,_before_any_hop": {"r²SCAN": "−2", "HSE06": "−2", "DD-PBE0": "−2", "HISS": "−2", "HSE06, relaxed": "−2"}, "those_methods_agree_on_it": true, "note_on_the_runs": "A run of rough relaxations has up to four, with the time of all and the steps of the longest.", "run_times": ["rough r²SCAN relaxations of a search, in our DFT code, 37 runs (180 to 181 atoms): 87 to 2,762 s each on 4 vCPUs (AMD EPYC, Intel Xeon).", "relaxations with a learned potential, and not DFT, 2 runs (181 atoms): 8 to 9 s each on one shared H100.", "r²SCAN relaxation and single point, in our DFT code, 4 runs (180 to 181 atoms): 217 to 383 s each on 8 vCPUs (AMD EPYC).", "single points in HSE06, DD-PBE0, HISS, with the search for lower states, in our DFT code, 3 runs (181 atoms): 39 to 104 s each on one H100.", "HSE06 relaxation and single point, in our DFT code, 5 runs (180 to 181 atoms): 22 to 52 s each on one H100.", "r²SCAN force constants by finite differences, in our DFT code, 3 runs (180 to 181 atoms): 426 to 515 s each on 8 vCPUs (AMD EPYC, Intel Xeon).", "the molecule O₂ in each method, in our DFT code (2 atoms): 44 s on one H200.", "single points in HSE06, DD-PBE0, HISS, with the search for lower states, in our DFT code (180 atoms): 1,153 s on 16 vCPUs (Intel Xeon).", "single points in r²SCAN, HSE06, DD-PBE0, HISS, with the search for lower states, in our DFT code (180 atoms): 3,346 s on 32 vCPUs (AMD EPYC).", "single points in HSE06, with the search for lower states, in our DFT code (180 atoms): 42 s on one H100."]}